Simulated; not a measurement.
{"formula": "La2SiO4(CN2)", "space_group": "P2_1/c", "property": "relaxed structure and formation energy", "method": {"name": "r²SCAN", "program": "dft", "known_error": "On oxides and halides in our tests, it missed measured formation enthalpies by 0.07 eV per atom and volumes by 1% on average. Its competing phases and elements may have used any of our builds. Put on one zero, their energies agreed within 0.13 meV per atom in nine of ten, but about one magnetic run in fifty ended in another state."}, "notes": ["A learned potential took the relaxation's first steps, and DFT finished it. No distortion of lower symmetry was looked for, except any that an order of spins or orbitals brings, so the crystal may be unstable against one.", "The hull is built from a list of measured and predicted phases of these elements, in the same method. Most of those were relaxed by a learned potential and then loosely by DFT, which in a few left the potential's cell as it was.", "A label such as La1 counts that element's sites, in the structure's order.", "Our list of phases has no other structure of this formula, so none was compared.", "The gap in r²SCAN is typically 20 to 30% too narrow, by our tests."], "structure": {"cell": {"a": 6.521, "b": 12.83, "c": 6.663, "beta": 105.29}, "sites": [["La", "4e", 0.0296, 0.1455, 0.3288], ["La", "4e", 0.4128, 0.5987, 0.7188], ["Si", "4e", 0.0919, 0.0994, 0.811], ["C", "4e", 0.4736, 0.6524, 0.2337], ["O", "4e", 0.0246, 0.6656, 0.5425], ["O", "4e", 0.1062, 0.5517, 0.8704], ["O", "4e", 0.222, 0.18, 0.7022], ["O", "4e", 0.2536, 0.007, 0.9122], ["N", "4e", 0.3708, 0.7048, 0.3266], ["N", "4e", 0.4261, 0.0982, 0.3593]], "relaxed_in": "r²SCAN", "before_relaxation": {"source": "a calculated one from the Materials Project", "space_group": "P2_1/c", "cell": {"a": 6.575, "b": 12.916, "c": 6.68, "beta": 105.28}, "sites": [["La", "4e", 0.0304, 0.1452, 0.3302], ["La", "4e", 0.4117, 0.5991, 0.7189], ["Si", "4e", 0.0923, 0.0993, 0.8128], ["C", "4e", 0.474, 0.6518, 0.2314], ["O", "4e", 0.0254, 0.6663, 0.5406], ["O", "4e", 0.106, 0.552, 0.8707], ["O", "4e", 0.223, 0.18, 0.7029], ["O", "4e", 0.2533, 0.007, 0.9157], ["N", "4e", 0.3704, 0.7043, 0.3241], ["N", "4e", 0.4253, 0.0977, 0.3616]]}}, "values": {"formation_energy_eV_per_atom": -2.607, "energy_above_hull_meV_per_atom": 0, "cohesive_energy_eV_per_atom": 6.72, "band_gap_eV": 4.31, "gap_is_direct": true, "least_direct_gap_eV": 4.31, "density_g_per_cm3": 5.06, "volume_Å3_per_atom": 13.44, "magnetic_order": "none", "dimensions_of_bonding": 3, "is_polar": false, "nearest_neighbours_Å": {"C–N": 1.23, "Si–O": 1.61, "La–O": 2.42}, "neighbours": {"La1": "7 O at 2.42 to 2.87 Å and 2 N at 2.61 and 2.65 Å", "La2": "5 O at 2.44 to 2.81 Å and 4 N at 2.66 to 2.89 Å", "Si": "4 O at 1.61 to 1.64 Å [SiO₄ tetrahedron, angles 104 to 119°]", "C": "2 N at 1.23 Å (179° apart)", "O1, O2 and O3": "1 Si at 1.62 to 1.64 Å and 3 La at 2.42 to 2.80 Å", "O4": "1 Si at 1.61 Å and 3 La (1 at 2.44, 1 at 2.81 and 1 at 2.87 Å)", "N1 and N2": "1 C at 1.23 Å and 3 La at 2.61 to 2.89 Å"}, "shortest_distances_of_other_pairs_Å": {"La–Si": 3.19, "La–C": 3.2, "Si–Si": 3.98}, "lowest_mixture_of_other_formulas": [{"formula": "La2Si2O7", "space_group": "P-1", "share_of_atoms": 0.55, "formation_energy_eV_per_atom": -3.49, "structure_is_from": "the Materials Project"}, {"formula": "La2O(CN2)2", "space_group": "C2/c", "share_of_atoms": 0.45, "formation_energy_eV_per_atom": -1.471, "structure_is_from": "the Materials Project"}], "energy_above_that_mixture_meV_per_atom": -26}, "notes_on_the_results": {"notes": ["Through its 7 O and 2 N, La1 shares a face with 1 La, edges with 6 La and 3 Si, and corners with 3 La and 1 Si. Through its 5 O and 4 N, La2 shares a face with 1 La, edges with 5 La and 2 Si, and corners with 5 La and 1 Si. Through its 4 O, Si shares edges with 5 La, and corners with 2 La. That count leaves out C.", "The formation energy is relative to double hcp La, diamond Si, graphite, O₂ molecules and N₂ molecules.", "The relaxed crystal is itself among the listed phases, one from the Materials Project, and the Materials Project or the COD lists a sample in its space group.", "No moments survive from a start with parallel spins.", "The band gap is direct, at the zone-boundary point k = (0.5, 0, 0). Here k is in the reciprocal axes of the conventional cell."]}, "run_times": {"relaxation_and_ground_state": ["The learned potential PET-MAD, first guess at the structure, which DFT may not use (40 atoms): 17 s on 4 vCPUs (AMD EPYC).", "r²SCAN single point, 2 runs (40 atoms): 12 s (18 k-points, spin-polarised) and 22 s (80 k-points) on 16 vCPUs (AMD EPYC).", "r²SCAN relaxation (40 atoms, 18 k-points, 6 steps): 20 s on 16 vCPUs (AMD EPYC).", "r²SCAN single point with band energies, 3 runs (40 atoms, 18 k-points): from 11 s (bands at 20 k-points) to 24 s (bands at 54 k-points) on 16 vCPUs (AMD EPYC), summing to 58 s.", "Together these used 31 vCPU-minutes."]}}